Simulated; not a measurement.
{"formula": "Y4Sc2Zn3C3", "space_group": "C2/c", "property": "plasma frequency and Fermi velocity", "method": {"name": "r²SCAN", "program": "The DFT code and BoltzTraP2 26.3.1", "known_error": "In our tests on 28 metals, its plasma frequencies missed the measured ones by 13% in the median and were mostly too high, most of all in the magnets Fe and FeSn, at 1.7 and 2.6 times the measured."}, "notes": ["BoltzTraP2 interpolated the bands from 7153 irreducible k-points. The sums over the Fermi surface are at 300 K, without spin–orbit coupling. The plasma frequency is Drude's, unscreened. All electrons are taken to have one mean free path λ, which isn't calculated. Correlations that make electrons heavier are left out."], "values": {"plasma_frequency_eV": 1.88, "rms_fermi_velocity_1e5_m_per_s": 1.98, "resistivity_times_mean_free_path_1e-16_ohm_m2": 31.0, "lowest_plasma_frequency_eV": 1.63, "highest_plasma_frequency_eV": 2.01, "resistivity_times_mean_free_path_along_best_axis_1e-16_ohm_m2": 27.8, "resistivity_times_mean_free_path_along_worst_axis_1e-16_ohm_m2": 37.4}, "structure": {"cell": {"a": 10.582, "b": 6.11, "c": 14.763, "beta": 103.71}, "sites": [["Y", "8f", 0.1164, 0.0797, 0.1003], ["Y", "8f", 0.2154, 0.085, 0.3998], ["Sc", "8f", 0.062, 0.4136, 0.9281], ["Zn", "4e", 0, 0.3428, 0.25], ["Zn", "8f", 0.1206, 0.2947, 0.7501], ["C", "4c", 0.25, 0.25, 0], ["C", "8f", 0.0813, 0.2556, 0.4996]], "relaxed_in": "r²SCAN", "starting_structure": "a calculated one from the Open Quantum Materials Database"}, "ground_state": {"method": "r²SCAN", "program": "dft", "energy_above_hull_meV_per_atom": 97, "magnetic_order": "none"}, "notes_on_the_results": {"notes": ["The plasma frequency is 2.01 eV along b, 1.99 normal to the bc plane and 1.63 along c, with a root mean square of 1.88. On their own k-mesh, these sums have 0.67 states per eV and atom at the Fermi level.", "The resistivity times λ is 27.8 × 10⁻¹⁶ Ω m² at 7° from the normal to the bc plane, 29.3 along b and 37.4 at 7° from c, with a harmonic mean of 31.0."]}, "run_times": {"this_property": ["r²SCAN single point with band energies, 18 runs (24 atoms, 96 k-points): from 22 s (bands at 138 k-points) to 4.3 min (bands at 855 k-points) on 16 vCPUs, summing to 43 min.", "BoltzTraP2, band interpolation and Boltzmann transport, 5 runs (24 atoms, 9 bands): from 4 s (57 irreducible k-points) to 40 s (2,566 irreducible k-points) on 4 vCPUs (AMD EPYC), summing to 58 s.", "BoltzTraP2, band interpolation and Boltzmann transport (24 atoms, 9 bands, 7,153 irreducible k-points): 2.0 min on 32 vCPUs (Intel Xeon).", "Together these used 12 vCPU-hours."]}}